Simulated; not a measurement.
{"formula": "K3La2InS6", "space_group": "C2/m", "property": "spin–orbit splittings at the band edges", "method": {"name": "r²SCAN with spin–orbit coupling", "program": "dft", "known_error": "In our tests on 11 semiconductors with no atom heavier than tellurium, r²SCAN's split-off energies were typically 5% under the measured ones (in Carrier and Wei, arXiv:cond-mat/0403409), while its gaps are usually too narrow, and its spin splittings have had only one test against measurement (Sakano et al., arXiv:1205.3005)."}, "notes": ["The bands, and so the gap, were made self-consistent with spin–orbit coupling, with no atom moved.", "The crystal has an inversion, which with time reversal keeps every level twofold, so no band's spins are split.", "Coordinates of k are in the reciprocal axes of the conventional cell.", "The remaining notes are on the crystal's structure and ground state.", "The gap in r²SCAN+rVV10 is typically 20 to 30% too narrow, by our tests."], "caution": "Some of these results are doubtful; see the notes after them.", "values": {"r²SCAN_gap_without_the_coupling_eV": 2.42, "r²SCAN_gap_with_the_coupling_eV": 2.38, "valence_top_at": "Γ", "conduction_bottom_at": "near k = (0.33, 1, −0.42)", "valence_spin_splitting_meV": 0, "valence_spin_splitting_coefficient_α_eV_Å": 0, "conduction_spin_splitting_meV": 0, "conduction_spin_splitting_coefficient_α_eV_Å": 0}, "structure": {"cell": {"a": 7.163, "b": 12.418, "c": 7.691, "beta": 108.17}, "sites": [["K", "2a", 0, 0, 0], ["K", "4g", 0, 0.332, 0], ["La", "4h", 0, 0.1666, 0.5], ["In", "2d", 0, 0.5, 0.5], ["S", "4i", 0.2561, 0, 0.7078], ["S", "8j", 0.2266, 0.3429, 0.7086]], "relaxed_in": "r²SCAN+rVV10", "starting_structure": "a calculated one from the Alexandria database"}, "ground_state": {"method": "r²SCAN+rVV10", "program": "dft", "energy_above_hull_meV_per_atom": 48, "magnetic_order": "none"}, "notes_on_the_results": {"notes": ["Without the coupling, the valence edge at Γ has three levels within 210 meV. With it, the second pair of levels there lies 76 meV lower than the first, and the third 263 meV lower. The closest fit to one threefold level has a split-off energy of 121 meV. That doesn't count as a value, since without the coupling another level lies only 71 meV beyond them, and may be among those pairs.", "Without the coupling, the conduction edge isn't a threefold level that lies clear of the other bands, so it gets no split-off energy."]}, "run_times": {"this_property": ["r²SCAN single point, 2 runs (12 atoms): 10 s (30 k-points) and 24 s (120 k-points) on 4 vCPUs (Intel Xeon).", "r²SCAN single point with band energies (12 atoms, 30 k-points, bands at 77 k-points): 11 s on 16 vCPUs (Intel Xeon).", "r²SCAN single point with band energies (12 atoms, 30 k-points, bands at 15 k-points): 14 s on 4 vCPUs (Intel Xeon).", "r²SCAN+SOC single point with band energies (12 atoms, 30 k-points, with a search for the band edges over many further k-points): 23 s on 16 vCPUs (Intel Xeon).", "Together these used 12 vCPU-minutes."]}}